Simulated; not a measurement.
{"formula": "Y3MgAl2", "space_group": "P4/mmm", "property": "relaxed structure and formation energy", "method": {"name": "r²SCAN", "program": "dft", "known_error": "On alloys and other crystals with few anions or none in our tests, it missed measured formation enthalpies by 0.05 eV per atom and volumes by 1.5% on average. Its competing phases and elements may have used any of our builds. Put on one zero, their energies agreed within 0.13 meV per atom in nine of ten, but about one magnetic run in fifty ended in another state."}, "notes": ["A learned potential took the relaxation's first steps, and DFT finished it. No distortion of lower symmetry was looked for, except any that an order of spins or orbitals brings, so the crystal may be unstable against one.", "The hull is built from a list of measured and predicted phases of these elements, in the same method. Most of those were relaxed by a learned potential and then loosely by DFT, which in a few left the potential's cell as it was.", "In our tests the cohesive energies of 22 transition metals missed by 0.4 eV per atom on average, and a compound carries its elements' errors in proportion.", "The states at the Fermi level are averaged over about 0.1 eV.", "A label such as Y1 counts that element's sites, in the structure's order.", "The formation energy is relative to hcp Y (ferromagnetic in r²SCAN, unlike the real metal; the moments lower that metal by about 40 meV per Y atom), hcp Mg and fcc Al."], "caution": "Some of these results are doubtful; see the notes after them.", "values": {"formation_energy_eV_per_atom": -0.344, "energy_above_hull_meV_per_atom": 28, "cohesive_energy_eV_per_atom": 3.89, "band_gap_eV": 0.0, "states_at_fermi_level_per_eV_per_atom": 0.5, "unenhanced_sommerfeld_coefficient_mJ_per_K2_per_mol_of_atoms": 1.18, "density_g_per_cm3": 3.87, "volume_Å3_per_atom": 24.68, "magnetic_order": "none", "dimensions_of_bonding": 3, "is_polar": false, "nearest_neighbours_Å": {"Y–Al": 3.12, "Y–Mg": 3.25}, "neighbours": {"Y1": "8 Al at 3.16 Å and 6 Y (2 at 3.56 and 4 at 3.66 Å)", "Y2": "4 Al at 3.12 Å, 4 Mg at 3.25 Å and 5 Y (1 at 3.56 and 4 at 3.66 Å)", "Mg": "8 Y at 3.25 Å and 4 Mg at 3.66 Å", "Al": "8 Y (4 at 3.12 and 4 at 3.16 Å)"}, "shortest_distances_of_other_pairs_Å": {"Al–Al": 3.63, "Mg–Al": 3.72}, "lowest_mixture_of_other_formulas": [{"formula": "Y2MgAl", "space_group": "Fm-3m", "share_of_atoms": 0.667, "formation_energy_eV_per_atom": -0.319, "structure_is_from": "the Materials Project"}, {"formula": "YAl", "space_group": "Pbcm", "share_of_atoms": 0.333, "formation_energy_eV_per_atom": -0.479, "structure_is_by_analogy": true}], "energy_above_that_mixture_meV_per_atom": 28}, "structure": {"cell": {"a": 3.657, "c": 11.073}, "sites": [["Y", "1a", 0, 0, 0], ["Y", "2g", 0, 0, 0.3215], ["Mg", "1d", 0.5, 0.5, 0.5], ["Al", "2h", 0.5, 0.5, 0.1639]], "relaxed_in": "r²SCAN", "before_relaxation": {"source": "a calculated one from the Alexandria database", "space_group": "P4/mmm", "cell": {"a": 3.648, "c": 11.141}, "sites": [["Y", "1a", 0, 0, 0], ["Y", "2g", 0, 0, 0.321], ["Mg", "1d", 0.5, 0.5, 0.5], ["Al", "2h", 0.5, 0.5, 0.1638]]}}, "notes_on_the_results": {"notes": ["Another structure of this formula, one from Alexandria in space group P-3m1, lies 19 meV per atom below the crystal. That structure has a formation energy of −0.364 eV per atom and 24.5 Å³ per atom, and is listed with 12 atoms in its primitive cell. On its own mesh of k-points, that structure's gap is zero in r²SCAN.", "No lower state came from starting with parallel or opposed spins. The first, coarse run had moments, which died in the relaxation."]}, "run_times": {"relaxation_and_ground_state": ["The learned potential PET-MAD, first guess at the structure, which DFT may not use (6 atoms): 13 s on 4 vCPUs (AMD EPYC).", "r²SCAN single point, 12 runs: from 5 s (6 atoms, 200 k-points, light settings) to 29 s (12 atoms, 100 k-points, spin-polarised, light settings) on 4 vCPUs (Intel Xeon), summing to 2.8 min.", "r²SCAN relaxation, 2 runs (6 atoms, 256 k-points, spin-polarised, 5 steps): 14 to 20 s each on 16 vCPUs (Intel Xeon).", "r²SCAN single point with band energies (6 atoms, 288 k-points, bands at 149 k-points): 11 s on 4 vCPUs (AMD EPYC).", "Together these used 22 vCPU-minutes."]}}